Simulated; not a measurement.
{"formula": "Ca3GaSn12", "space_group": "P4/mmm", "property": "Bader charges", "method": {"name": "r²SCAN, with Bader's analysis of the density", "program": "our DFT code", "known_error": "In our tests on over 100 crystals, our DFT code's and VASP's mean charges of an element differed by 0.01 e in the median, and by about 0.3 e at most, in perchlorates, where our DFT code's match a calculation with all the electrons."}, "notes": ["Sites are numbered by element in the order of the structure's list, and are given only where an element's atoms differ by 0.05 e or more.", "A Bader charge is not an oxidation state: in a salt it's usually smaller, and in an alloy it also counts how the atoms share the space.", "Our own script averages the atoms' charges, and gives any maximum of the density on a bond between two like atoms of a non-metal or metalloid to those atoms.", "Electrons between the atoms, as in an electride, count as an atom's unless the density has a maximum there.", "The values leave out spin–orbit coupling.", "The remaining notes are on the crystal's structure and ground state.", "r²SCAN puts grey tin, the reference for Sn, about 0.1 eV per atom too far below white tin, the metal (against the real difference in Mehl et al., arXiv:2010.07168). So a metal's formation energy can be about 0.1 eV too high for each Sn atom, as our fit to measured intermetallics also finds, with a wide scatter. That changes its energy above the hull only where elemental Sn is a competing phase."], "values": {"mean_charges_e": {"Ca": 1.33, "Ga": 0.08, "Sn": -0.34}, "charges_of_unlike_sites_e": {"Sn1": -0.44, "Sn2": 0.02, "Sn3": -0.49, "Sn4": -0.45, "Sn5": -0.22}, "mean_basin_volumes_Å3": {"Ca": 14.4, "Ga": 21.2, "Sn": 29.8}}, "structure": {"cell": {"a": 4.711, "c": 18.992}, "sites": [["Ca", "1a", 0, 0, 0], ["Ca", "2g", 0, 0, 0.2493], ["Ga", "1b", 0, 0, 0.5], ["Sn", "1c", 0.5, 0.5, 0], ["Sn", "1d", 0.5, 0.5, 0.5], ["Sn", "2h", 0.5, 0.5, 0.2534], ["Sn", "4i", 0, 0.5, 0.1253], ["Sn", "4i", 0, 0.5, 0.3794]], "relaxed_in": "r²SCAN", "starting_structure": "a calculated one from the Alexandria database"}, "ground_state": {"method": "r²SCAN", "program": "our DFT code", "energy_above_hull_meV_per_atom": 120, "magnetic_order": "none"}, "run_times": {"this_property": ["Our DFT code, r²SCAN single point with Bader charges (16 atoms, 512 k-points): 29 s on 16 vCPUs (Intel Xeon)."]}}